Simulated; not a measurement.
{"formula": "K2PdH2F8", "space_group": "P2_1/c", "property": "band gap", "method": {"name": "HSE06, without phonons or spin–orbit coupling, but for the values that name the coupling", "program": "dft", "known_error": "We have no test on such crystals, and in our tests on nine compounds of Pd, Pt or Ir without moments, none an oxide, fluoride or chloride, HSE06 missed the measured gap by 0.3 eV on average, either way."}, "notes": ["If this gap lies between the filled and the empty d levels of Pd, excitations within that shell can absorb light far below it.", "Coordinates of k are in the reciprocal axes of the conventional cell."], "structure": {"cell": {"a": 5.349, "b": 7.942, "c": 8.519, "beta": 92.38}, "sites": [["K", "4e", 0.427, 0.1877, 0.7165], ["Pd", "2a", 0, 0, 0], ["H", "4e", 0.1439, 0.6609, 0.0495], ["F", "4e", 0.0922, 0.2318, 0.9665], ["F", "4e", 0.1727, 0.0035, 0.2014], ["F", "4e", 0.2969, 0.5713, 0.4026], ["F", "4e", 0.3019, 0.6034, 0.0569]], "relaxed_in": "r²SCAN", "starting_structure": "a guess, made by putting other elements into another crystal's structure, and relaxing or resizing it with learned potentials"}, "values": {"band_gap_eV": 4.24, "gap_type": "indirect", "valence_top_at": "zone-boundary point k = (0.5, 0.5, −0.5)", "conduction_bottom_at": "Γ", "least_direct_gap_eV": 4.28, "least_direct_gap_at": "zone-boundary point k = (0.5, 0, 0)", "band_gap_with_spin_orbit_eV": 4.22}, "ground_state": {"method": "r²SCAN", "program": "dft", "energy_above_hull_meV_per_atom": 0, "band_gap_eV": 2.44, "magnetic_order": "none"}, "notes_on_the_results": {"notes": ["The gap with spin–orbit coupling is HSE06's, less the 0.02 eV that the coupling takes from the gap in r²SCAN on this structure."]}, "run_times": {"this_property": ["HSE06 single point with band energies (26 atoms, 36 k-points, bands at 6 k-points): 36 s on 16 vCPUs (AMD EPYC).", "r²SCAN+SOC single point with band energies (26 atoms, 24 k-points, with a search for the band edges over many further k-points): 36 s on 16 vCPUs (Intel Xeon).", "Together these used 19 vCPU-minutes.", "Of these, the runs added for a study of the band edges with spin–orbit coupling (methods run: r²SCAN+SOC) used 9.6 vCPU-minutes.", "A calculation may also rest on runs that weren't added for it."]}}